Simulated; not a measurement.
{"formula": "Rb3AsF6", "space_group": "R3", "property": "relaxed structure and formation energy", "method": {"name": "r²SCAN", "program": "dft", "known_error": "On oxides and halides in our tests, it missed measured formation enthalpies by 0.07 eV per atom and volumes by 1% on average. Its competing phases and elements may have used any of our builds. Put on one zero, their energies agreed within 0.13 meV per atom in nine of ten, but about one magnetic run in fifty ended in another state."}, "notes": ["A learned potential took the relaxation's first steps, and DFT finished it. No distortion of lower symmetry was looked for, except any that an order of spins or orbitals brings, so the crystal may be unstable against one.", "The hull is built from a list of measured and predicted phases of these elements, in the same method. Most of those were relaxed by a learned potential and then loosely by DFT, which in a few left the potential's cell as it was.", "A label such as Rb1 counts that element's sites, in the structure's order.", "The formation energy is relative to bcc Rb, black As (not its usual form) and F₂ molecules.", "The gap of a halide in r²SCAN is typically 25 to 35% too narrow, by our tests."], "values": {"formation_energy_eV_per_atom": -2.663, "energy_above_hull_meV_per_atom": 61, "cohesive_energy_eV_per_atom": 3.7, "band_gap_eV": 5.48, "gap_is_direct": true, "least_direct_gap_eV": 5.48, "density_g_per_cm3": 3.77, "volume_Å3_per_atom": 19.64, "magnetic_order": "none", "dimensions_of_bonding": 3, "is_polar": true, "nearest_neighbours_Å": {"As–F": 1.88, "Rb–F": 2.68}, "neighbours": {"Rb1": "6 F (3 at 2.72 and 3 at 2.94 Å) [3 more F at 3.55 Å]", "Rb2": "6 F (3 at 2.68 and 3 at 2.82 Å) [RbF₆ octahedron, angles 82 to 102°]", "Rb3": "6 F (3 at 2.82 and 3 at 2.93 Å)", "As": "6 F (3 at 1.88 and 3 at 2.26 Å) [AsF₃ trigonal pyramid]", "F1": "1 As at 1.88 Å and 3 Rb (1 at 2.82, 1 at 2.93 and 1 at 2.94 Å)", "F2": "1 As at 2.26 Å and 3 Rb (1 at 2.68, 1 at 2.72 and 1 at 2.82 Å)"}, "shortest_distances_of_other_pairs_Å": {"Rb–Rb": 3.71}, "lowest_mixture_of_other_formulas": [{"formula": "Rb2AsF5", "space_group": "Cmcm", "share_of_atoms": 0.8, "formation_energy_eV_per_atom": -2.688, "structure_is_by_analogy": true}, {"formula": "RbF", "space_group": "Fm-3m", "share_of_atoms": 0.2, "formation_energy_eV_per_atom": -2.87, "structure_is_from": "the Materials Project"}], "energy_above_that_mixture_meV_per_atom": 61}, "structure": {"cell": {"a": 6.717, "c": 15.075}, "sites": [["Rb", "3a", 0, 0, 0], ["Rb", "3a", 0, 0, 0.2464], ["Rb", "3a", 0, 0, 0.4931], ["As", "3a", 0, 0, 0.7536], ["F", "9b", 0.0476, 0.8086, 0.8311], ["F", "9b", 0.0638, 0.3277, 0.3627]], "relaxed_in": "r²SCAN", "before_relaxation": {"source": "a calculated one from the Open Quantum Materials Database", "space_group": "R3", "cell": {"a": 6.576, "c": 14.653}, "sites": [["Rb", "3a", 0, 0, 0], ["Rb", "3a", 0, 0, 0.2412], ["Rb", "3a", 0, 0, 0.4982], ["As", "3a", 0, 0, 0.7503], ["F", "9b", 0.047, 0.7944, 0.8328], ["F", "9b", 0.077, 0.3402, 0.3542]]}}, "notes_on_the_results": {"notes": ["Learned potentials relaxed some other structures of this formula and put them higher, and DFT didn't calculate them, so one may still be lower. The nearest are in space groups Fm-3m and R-3m, and are estimated to lie about 35 and 95 meV per atom higher.", "The relaxed crystal is itself among the listed phases, one from OQMD.", "No moments survive from a start with parallel spins.", "The band gap is direct, at the zone-boundary point k = (0.5, 0, 0.5). Here k is in the reciprocal axes of the conventional cell."]}, "run_times": {"relaxation_and_ground_state": ["The learned potential PET-MAD, first guess at the structure, which DFT may not use (10 atoms): 11 s on 4 vCPUs (AMD EPYC).", "r²SCAN single point, 2 runs (10 atoms): 11 s (6×6×6 k-mesh) and 14 s (4×4×4 k-mesh, spin-polarised) on 4 vCPUs (Intel Xeon).", "r²SCAN relaxation (10 atoms, 4×4×4 k-mesh, 5 steps): 9 s on 4 vCPUs (Intel Xeon).", "r²SCAN single point with band energies, 2 runs (10 atoms, 4×4×4 k-mesh): 13 s (bands at 56 k-points) and 18 s (bands at 80 k-points) on 4 vCPUs (Intel Xeon).", "Together these used 5.1 vCPU-minutes."]}}